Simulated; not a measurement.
{"formula": "PdAu6Ga", "space_group": "I4/mmm", "property": "relaxed structure and formation energy", "method": {"name": "r²SCAN", "program": "dft", "known_error": "On alloys and other crystals with few anions or none in our tests, it missed measured formation enthalpies by 0.05 eV per atom and volumes by 1.5% on average. Its competing phases and elements may have used any of our builds. Put on one zero, their energies agreed within 0.13 meV per atom in nine of ten, but about one magnetic run in fifty ended in another state."}, "notes": ["A learned potential took the relaxation's first steps, and DFT finished it. No distortion of lower symmetry was looked for, except any that an order of spins or orbitals brings, so the crystal may be unstable against one.", "The values with spin–orbit coupling rest on a further run, with no atom moved. All the others leave it out.", "The hull is built from a list of measured and predicted phases of these elements, in the same method. Most of those were relaxed by a learned potential and then loosely by DFT, which in a few left the potential's cell as it was.", "In our tests the cohesive energies of 22 transition metals missed by 0.4 eV per atom on average, and a compound carries its elements' errors in proportion.", "The states at the Fermi level are averaged over about 0.1 eV.", "A label such as Au1 counts that element's sites, in the structure's order.", "The formation energy is relative to fcc Pd (ferromagnetic in r²SCAN, unlike the real metal; the moments lower that metal by about 10 meV per Pd atom), fcc Au and α-Ga.", "Our list of phases has no other structure of this formula, so none was compared."], "values": {"formation_energy_eV_per_atom": -0.113, "energy_above_hull_meV_per_atom": 51, "cohesive_energy_eV_per_atom": 3.55, "band_gap_eV": 0.0, "states_at_fermi_level_per_eV_per_atom": 0.28, "unenhanced_sommerfeld_coefficient_mJ_per_K2_per_mol_of_atoms": 0.66, "density_g_per_cm3": 16.66, "volume_Å3_per_atom": 16.92, "magnetic_order": "none", "formation_energy_with_spin_orbit_eV_per_atom": -0.117, "band_gap_with_spin_orbit_eV": 0.0, "states_at_fermi_level_with_spin_orbit_per_eV_per_atom": 0.29, "dimensions_of_bonding": 3, "is_polar": false, "nearest_neighbours_Å": {"Au–Au": 2.82, "Pd–Ga": 2.82}, "neighbours": {"Pd": "4 Ga at 2.82 Å and 8 Au at 2.85 Å [cuboctahedron]", "Au1": "12 Au (4 at 2.83, 4 at 2.92 and 4 at 3.05 Å) [cuboctahedron]", "Au2": "8 Au (4 at 2.82, 2 at 2.92 and 2 at 3.05 Å), 2 Pd at 2.85 Å and 2 Ga at 2.85 Å [cuboctahedron]", "Ga": "4 Pd at 2.82 Å and 8 Au at 2.85 Å [cuboctahedron]"}, "shortest_distances_of_other_pairs_Å": {"Pd–Pd": 3.99, "Ga–Ga": 3.99}, "lowest_mixture_of_other_formulas": [{"formula": "Au", "share_of_atoms": 0.75}, {"formula": "PdGa", "space_group": "P2_13", "share_of_atoms": 0.25, "formation_energy_eV_per_atom": -0.656, "structure_is_from": "the Materials Project"}], "energy_above_that_mixture_meV_per_atom": 51}, "structure": {"cell": {"a": 3.989, "c": 17.012}, "sites": [["Pd", "2a", 0, 0, 0], ["Au", "4e", 0, 0, 0.2447], ["Au", "8g", 0, 0.5, 0.1196], ["Ga", "2b", 0, 0, 0.5]], "relaxed_in": "r²SCAN", "before_relaxation": {"source": "a calculated one from the Alexandria database", "space_group": "I4/mmm", "cell": {"a": 4.066, "c": 16.92}, "sites": [["Pd", "2a", 0, 0, 0], ["Au", "4e", 0, 0, 0.2449], ["Au", "8g", 0, 0.5, 0.1202], ["Ga", "2b", 0, 0, 0.5]]}}, "notes_on_the_results": {"notes": ["No lower state came from starting with parallel spins."]}, "run_times": {"relaxation_and_ground_state": ["The learned potential PET-MAD, first guess at the structure, which DFT may not use (8 atoms): 14 s on 4 vCPUs (AMD EPYC).", "r²SCAN single point, 5 runs (8 atoms): from 6 s to 20 s (both of those: 243 k-points, spin-polarised, light settings) on 4 vCPUs, summing to 60 s.", "r²SCAN relaxation (8 atoms, 400 k-points, 6 steps): 6 s on 16 vCPUs (AMD EPYC).", "r²SCAN single point with band energies (8 atoms, 400 k-points, bands at 157 k-points): 50 s on 4 vCPUs (Intel Xeon).", "r²SCAN single point with density of states (8 atoms, 144 k-points, 1,152-point k-mesh for the density of states): 32 s on 4 vCPUs (Intel Xeon).", "r²SCAN+SOC single point with density of states (8 atoms, 144 k-points, 1,152-point k-mesh for the density of states): 15 s on 16 vCPUs (AMD EPYC).", "Together these used 16 vCPU-minutes."]}}